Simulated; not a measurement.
{"series": "SiH(CH3)2* → SiHCH3* + CH3*, on the clean faces of conductors", "what_changes": "the face", "about": "These values are gathered from the members' own records, and the series may have further members that aren't given here. A pair of members is compared in the methods that have both. The methods disagree on it if two put it in opposite orders, each by more than any stated margin, and it's otherwise too close to tell if one is within that margin. Signs are counted likewise. A percentage is null where the mean size is within the margin. Agreement between methods doesn't show that they're right.", "quantities": [{"quantity": "the reaction's energy, in eV", "methods_and_checks": ["Plane-wave PAW DFT. rev-vdW-DF2 made the structures and vibrations, from starts that learned potentials proposed, and r²SCAN+rVV10, optB88-vdW and RPBE are single points on those structures. optB88-vdW is close kin to rev-vdW-DF2, so their agreement shows little, and RPBE has no dispersion, so it binds large fragments too weakly. A star marks what is adsorbed. Each fragment is alone in its cell on a clean face, where a film that grows is crowded and rough. Energies are electronic, with no zero-point energy unless they say so. Against 9 binding energies of H, O and small molecules on Ru, Rh and Ir, derived from measurements, the mean absolute error was 0.33 eV (29% of the mean size) in rev-vdW-DF2, 0.49 (43%) in r²SCAN+rVV10, 0.33 (29%) in optB88-vdW and 0.29 (25%) in RPBE. In rev-vdW-DF2, all of them were too strong. RPBE's error is mostly that of NH₃ and two alkanes, which it binds too weakly or not at all. In rev-vdW-DF2, 7 differences between them of over 0.2 eV (0.61 on average) were 25% off, and 100% had the right sign. So rev-vdW-DF2 missed our pass mark (0.2 eV and 25%, with differences under 50% off and 85% right in sign). Trends between faces are barely tested. No measured case had a halogen, a precursor or a large ligand, or was on Mo or a compound."], "members": [{"member": "Cu(111)", "rev-vdW-DF2": 0.88, "r²SCAN+rVV10": 0.72, "optB88-vdW": 0.99, "RPBE": 1.05}, {"member": "Mo(110)", "rev-vdW-DF2": -0.63, "r²SCAN+rVV10": -0.72, "optB88-vdW": -0.54, "RPBE": -0.55}, {"member": "Ni(111)", "rev-vdW-DF2": -0.02, "optB88-vdW": 0.11, "RPBE": 0.24}, {"member": "Ru(0001)", "note": "SiHCH3* is 0.11 eV higher in rev-vdW-DF2 in the lowest pose found with no bond past the usual limit.", "rev-vdW-DF2": -0.49, "r²SCAN+rVV10": -0.53, "optB88-vdW": -0.36, "RPBE": -0.34}, {"member": "W(110)", "rev-vdW-DF2": -0.75, "r²SCAN+rVV10": -0.92, "optB88-vdW": -0.62, "RPBE": -0.68}]}, {"quantity": "the barrier, as the rise from the reactants to the highest of them, the top and the products, in eV", "methods_and_checks": ["Plane-wave PAW DFT. rev-vdW-DF2 made the structures and vibrations, from starts that learned potentials proposed, and r²SCAN+rVV10, optB88-vdW and RPBE are single points on those structures. optB88-vdW is close kin to rev-vdW-DF2, so their agreement shows little, and RPBE has no dispersion, so it binds large fragments too weakly. A star marks what is adsorbed. Each fragment is alone in its cell on a clean face, where a film that grows is crowded and rough. Energies are electronic, with no zero-point energy unless they say so. Against 15 barriers of small molecules on Ru, Rh, Ir and NiAl, derived from measurements (three are those of functionals that match molecular beams, one of them RPBE), the mean absolute error was 0.41 eV (46% of the mean size) in rev-vdW-DF2, 0.50 (55%) in r²SCAN+rVV10, 0.35 (39%) in optB88-vdW and 0.16 (18%) in RPBE. On average rev-vdW-DF2 put the 7 from the gas 0.56 eV (77%) too low, the 5 splittings on the surface 0.29 eV (31%) too low and the 3 recombinations 0.28 eV (22%) too high. In rev-vdW-DF2, 29 differences between them of over 0.2 eV (0.87 on average) were 58% off, and 86% had the right sign. So rev-vdW-DF2 missed our pass mark (0.2 eV and 25%, with differences under 50% off and 85% right in sign). RPBE met it. Trends between faces are barely tested. No measured case had a halogen, a precursor or a large ligand, or was on Mo or a silicide."], "members": [{"member": "Cu(111)", "rev-vdW-DF2": 1.25, "r²SCAN+rVV10": 1.19, "optB88-vdW": 1.33, "RPBE": 1.44}, {"member": "Ir(111)", "note": "On the lowest proposed path DFT couldn't converge this step's saddle, so the barrier is only an estimate, which may be too high or too low. Further bonds part past its top. ", "rev-vdW-DF2": 0.1, "r²SCAN+rVV10": 0.09, "optB88-vdW": 0.11, "RPBE": 0.17}, {"member": "Mo(110)", "rev-vdW-DF2": 0.45, "r²SCAN+rVV10": 0.45, "optB88-vdW": 0.52, "RPBE": 0.57}, {"member": "Ni(111)", "rev-vdW-DF2": 0.58, "r²SCAN+rVV10": 0.62, "optB88-vdW": 0.65, "RPBE": 0.77}, {"member": "Pt(111)", "note": "The Si–C distance is already 2.71 Å in the minimum before this saddle, which is past what counts as a bond. Further bonds part past its top.", "r²SCAN+rVV10": 0.0, "optB88-vdW": 0.17, "RPBE": 0.28}, {"member": "Ru(0001)", "note": "SiHCH3* is 0.11 eV higher in rev-vdW-DF2 in the lowest pose found with no bond past the usual limit.", "rev-vdW-DF2": 0.38, "r²SCAN+rVV10": 0.4, "optB88-vdW": 0.42, "RPBE": 0.45}, {"member": "W(110)", "rev-vdW-DF2": 0.3, "r²SCAN+rVV10": 0.29, "optB88-vdW": 0.34, "RPBE": 0.32}]}]}